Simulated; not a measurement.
{"material": "amorphous Al₇₈Si₁₇Sr₅ oxide", "family": "silicate glasses and oxynitrides", "design": {"base": "Al", "second": "Si", "second_percent": 17, "third": "Sr", "third_percent": 5, "fourth": null, "fourth_percent": 0, "nitrogen": 0}, "nominal_atomic_percent": {"Al": 30.47, "O": 60.94, "Si": 6.64, "Sr": 1.95}, "method": "One cell of this glass, which learned potentials quenched from the melt and DFT then relaxed. One cell's values scatter about the glass's. Springs kept the hot anions from pairing. So fast a quench leaves more disorder than a real glass has, and the composition may really crystallise or unmix. VASP then calculated the cells in r²SCAN+rVV10 at one k-point, without spin. A learned potential proposes how the ions follow a strain or a field, and directions in which it slides are pinned. That can leave one cell's modulus a fifth too high. The moduli are Voigt's averages, an upper bound. Neighbours are counted within 1.32 times the cation's usual distance to its three nearest anions, and their means are over the cations. The mean bond length averages each kind of bond's median. The formation energy is from the elements' crystals and molecules, with no correction. The electrons' responses are plain r²SCAN's. The spectrum is of independent electrons on a finer mesh, with the empty bands raised by HSE06's shift. Tauc's line is fitted where α is 30,000 to 200,000 per cm, and no gap is given where it ends well below the cells' lowest transitions. The index is at 633 nm, from ε∞ in a finite field, with that spectrum's dispersion.", "check_against_measurements": {"summary": "Against measurements on dense films and bulk glasses of oxides and oxynitrides, this method's mean error, and its root-mean-square error in a change, were: density 1% low and 5% (45 cases); Young's modulus 18% low and 21% (29 cases); index 1% high and 3% (34 cases); dielectric constant κ 3% low and 37% (76 cases); Tauc gap 13% low and 23% (31 cases, and 1 with no value). Over amorphous materials of all sorts, they were 1% high and 2% for 50 bond lengths, and 1% high and 13% for 53 coordination numbers. No formation energy or thermal conductivity was compared.", "properties": {"density": {"bar": "met", "least_change_taken_as_resolved": "12%"}, "Young's modulus": {"bar": "missed, with an error in a change of 21% (23% among films), against a bar of 11% and 64% for predicting no change", "least_change_taken_as_resolved": "26%"}, "refractive index": {"bar": "missed, with an error in a change of 4.1% among films, against a bar of 3.5% and 19% for predicting no change", "least_change_taken_as_resolved": "7%"}, "dielectric constant κ": {"bar": "missed, with an error in a change of 37% (45% among films), against a bar of 15% and 90% for predicting no change", "least_change_taken_as_resolved": "45%"}, "Tauc gap": {"bar": "missed, with an error in a change of 23%, against a bar of 9% and 39% for predicting no change", "least_change_taken_as_resolved": "26%"}, "mean bond length": {"bar": "missed, with an error in a change of 2.7% among films, against a bar of 2% and 22% for predicting no change", "least_change_taken_as_resolved": "4%"}, "mean coordination number": {"bar": "missed, with an error in a change of 13% (15% among films), against a bar of 10% and 69% for predicting no change", "least_change_taken_as_resolved": "17%"}}}, "atoms_in_the_cell": {"Al": 30, "O": 61, "Si": 7, "Sr": 2}, "density_g_per_cm3": 2.964, "youngs_modulus_gpa": 122.88, "mean_coordination": 4.436, "mean_bond_length_angstrom": 1.829, "formation_energy_ev_per_atom": -3.174, "static_dielectric_constant": 7.104, "refractive_index": 1.619, "tauc_gap_ev": 5.82, "bulk_modulus_gpa": 93.006, "shear_modulus_gpa": 48.008, "electronic_dielectric_constant": 2.583, "hse06_gap_between_levels_at_gamma_ev": 5.512, "failures": [], "structure_from_the_learned_potential": {"cubic_cell_side_angstrom": 10.655, "positions_angstrom": {"Al": [[6.448, 9.638, 2.167], [7.019, 6.333, 8.97], [3.065, 0.458, 6.162], [5.302, 9.135, 10.298], [1.87, 8.721, 10.321], [9.945, 3.776, 5.002], [4.301, 1.221, 1.407], [8.702, 6.501, 6.104], [8.632, 9.225, 7.307], [1.306, 0.141, 8.787], [1.754, 0.915, 1.277], [7.836, 6.528, 3.499], [4.925, 2.673, 6.55], [9.546, 10.607, 2.203], [6.744, 2.056, 2.425], [0.582, 9.235, 5.058], [8.727, 9.376, 4.399], [9.752, 2.767, 2.009], [9.619, 4.24, 9.529], [7.847, 1.388, 5.938], [5.705, 4.881, 2.264], [5.543, 5.993, 6.803], [8.273, 5.25, 0.805], [3.339, 9.008, 2.173], [2.609, 3.909, 1.975], [0.34, 7.517, 8.331], [5.406, 9.018, 7.072], [6.949, 3.89, 5.016], [4.31, 6.904, 9.146], [5.927, 10.62, 4.691]], "O": [[0.63, 4.605, 9.339], [1.492, 5.045, 1.144], [0.108, 1.275, 8.459], [9.635, 9.798, 0.66], [5.889, 8.94, 3.891], [4.629, 10.267, 5.925], [0.982, 7.452, 4.92], [3.603, 7.799, 3.408], [9.518, 7.517, 7.383], [5.627, 2.32, 1.149], [8.422, 2.96, 5.487], [9.335, 3.808, 0.612], [8.522, 9.176, 9.04], [7.3, 6.273, 7.204], [4.357, 0.519, 10.405], [9.74, 9.587, 5.94], [3.273, 2.319, 5.88], [6.449, 3.592, 3.344], [8.587, 7.625, 4.633], [10.384, 9.648, 3.523], [5.343, 10.013, 8.553], [0.867, 7.068, 10.056], [8.919, 3.138, 8.422], [1.025, 9.092, 8.648], [0.185, 1.337, 1.887], [5.442, 5.44, 8.589], [6.1, 1.755, 5.615], [1.455, 6.597, 7.381], [8.425, 1.584, 2.306], [6.61, 4.869, 0.799], [10.014, 3.879, 3.288], [4.942, 9.036, 1.417], [1.897, 8.483, 1.401], [2.189, 4.961, 5.462], [1.709, 10.611, 10.473], [3.11, 5.671, 9.743], [8.414, 0.719, 7.403], [8.754, 6.318, 2.06], [4.62, 7.499, 7.475], [10.239, 5.413, 5.796], [0.659, 2.833, 5.569], [5.778, 0.601, 2.945], [8.503, 5.68, 9.726], [3.586, 8.407, 9.868], [6.106, 6.547, 2.929], [7.045, 9.01, 6.592], [7.711, 0.142, 4.77], [3.088, 0.149, 2.235], [2.824, 2.367, 1.033], [5.203, 6.672, 5.239], [2.934, 0.467, 8.0], [8.516, 1.03, 9.945], [7.863, 5.352, 4.815], [5.998, 7.536, 9.801], [5.601, 4.228, 6.167], [2.394, 3.222, 3.542], [1.83, 10.29, 5.449], [4.085, 4.746, 1.853], [8.097, 9.506, 2.698], [6.908, 9.906, 0.369], [4.904, 2.079, 8.213]], "Si": [[4.395, 0.654, 8.818], [1.573, 5.555, 10.23], [2.09, 3.348, 5.093], [9.191, 1.564, 8.572], [5.083, 7.495, 3.917], [1.118, 6.138, 5.903], [8.406, 10.091, 10.331]], "Sr": [[4.734, 3.799, 10.158], [0.422, 7.007, 2.469]]}}, "structure_relaxed_by_dft": {"cubic_cell_side_angstrom": 10.651, "positions_angstrom": {"Al": [[6.442, 9.629, 2.17], [7.024, 6.342, 8.968], [3.059, 0.466, 6.17], [5.287, 9.136, 10.301], [1.865, 8.714, 10.322], [9.942, 3.78, 4.999], [4.303, 1.209, 1.41], [8.701, 6.503, 6.097], [8.619, 9.233, 7.294], [1.297, 0.144, 8.796], [1.753, 0.911, 1.282], [7.84, 6.542, 3.49], [4.931, 2.67, 6.55], [9.537, 10.607, 2.197], [6.738, 2.048, 2.44], [0.579, 9.239, 5.055], [8.727, 9.379, 4.392], [9.752, 2.769, 2.003], [9.616, 4.24, 9.511], [7.851, 1.391, 5.924], [5.709, 4.878, 2.268], [5.547, 5.986, 6.803], [8.285, 5.251, 0.8], [3.33, 8.996, 2.179], [2.617, 3.898, 1.965], [0.331, 7.522, 8.326], [5.395, 9.011, 7.064], [6.954, 3.905, 5.016], [4.311, 6.898, 9.145], [5.933, 10.608, 4.706]], "O": [[0.636, 4.584, 9.323], [1.504, 5.036, 1.134], [0.092, 1.28, 8.484], [9.625, 9.82, 0.642], [5.89, 8.929, 3.901], [4.616, 10.263, 5.927], [0.982, 7.458, 4.921], [3.597, 7.794, 3.419], [9.511, 7.522, 7.373], [5.624, 2.312, 1.163], [8.419, 2.968, 5.481], [9.346, 3.809, 0.601], [8.5, 9.181, 9.026], [7.301, 6.277, 7.2], [4.367, 0.498, 10.409], [9.735, 9.591, 5.936], [3.274, 2.324, 5.886], [6.444, 3.59, 3.35], [8.595, 7.629, 4.63], [10.383, 9.663, 3.521], [5.333, 9.996, 8.549], [0.869, 7.057, 10.045], [8.891, 3.147, 8.409], [1.016, 9.092, 8.653], [0.183, 1.341, 1.881], [5.454, 5.443, 8.59], [6.097, 1.739, 5.618], [1.453, 6.597, 7.387], [8.423, 1.59, 2.304], [6.626, 4.861, 0.81], [10.021, 3.882, 3.282], [4.932, 9.029, 1.425], [1.887, 8.468, 1.406], [2.188, 4.96, 5.462], [1.714, 10.602, 10.476], [3.118, 5.661, 9.729], [8.413, 0.717, 7.39], [8.762, 6.322, 2.055], [4.617, 7.492, 7.467], [10.236, 5.414, 5.794], [0.657, 2.832, 5.567], [5.772, 0.589, 2.953], [8.508, 5.683, 9.72], [3.58, 8.398, 9.866], [6.108, 6.545, 2.926], [7.03, 9.034, 6.567], [7.721, 0.154, 4.75], [3.083, 0.141, 2.237], [2.825, 2.358, 1.028], [5.195, 6.64, 5.232], [2.926, 0.467, 8.008], [8.466, 1.045, 9.933], [7.865, 5.364, 4.807], [5.994, 7.539, 9.801], [5.616, 4.223, 6.175], [2.406, 3.219, 3.539], [1.818, 10.3, 5.46], [4.091, 4.739, 1.852], [8.098, 9.492, 2.688], [6.892, 9.9, 0.373], [4.902, 2.071, 8.212]], "Si": [[4.393, 0.646, 8.819], [1.578, 5.543, 10.212], [2.092, 3.344, 5.092], [9.167, 1.57, 8.567], [5.081, 7.483, 3.92], [1.12, 6.142, 5.904], [8.382, 10.097, 10.32]], "Sr": [[4.775, 3.789, 10.154], [0.436, 6.968, 2.487]]}}, "run_times": ["melt and quench on the learned potential PET-MAD-S 1.6, 5 runs (97 to 100 atoms): 2,886 to 4,397 s each on 4 vCPUs (AMD EPYC, Intel Xeon).", "r²SCAN+rVV10 relaxation in VASP, 6 runs (97 to 100 atoms): 166 to 388 s each on 16 vCPUs (AMD EPYC, Intel Xeon).", "r²SCAN response to a field in VASP, 4 runs (97 to 100 atoms): 463 to 1,135 s each on 16 vCPUs (AMD EPYC, Intel Xeon).", "r²SCAN+rVV10 force constants in VASP, 4 runs (97 to 100 atoms): 259 to 610 s each on 16 vCPUs (AMD EPYC, Intel Xeon).", "r²SCAN+rVV10 elastic constants in VASP, 6 runs (97 to 100 atoms): 527 to 961 s each on 16 vCPUs (AMD EPYC, Intel Xeon).", "HSE06 levels in VASP, 4 runs (97 to 100 atoms): 81 to 149 s each on 16 vCPUs (AMD EPYC, Intel Xeon).", "r²SCAN optical spectrum in VASP, 4 runs (97 to 100 atoms): 346 to 411 s each on 16 vCPUs (AMD EPYC, Intel Xeon).", "melt and quench on the learned potential PET-MAD-S 1.6 (with VASP's single points, to correct its pressure) (97 atoms): 4,998 s on 4 vCPUs (AMD EPYC)."]}